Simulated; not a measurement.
{"material": "amorphous Ti₀.₇Ga₀.₃O₁.₈₅ on monolayer MoTe₂", "family": "amorphous insulators on monolayer channels", "design": {"channel": "MoTe2", "host": "Ti", "guest": "Ga", "share": 0.3, "nitrogen": 0}, "what": "one periodic stack of amorphous Ti₀.₇Ga₀.₃O₁.₈₅ and monolayer MoTe₂, with two interfaces", "formula": "Ga16Mo12Ti37H8O102Te24", "method": "A stack is periodic, with one perfect trigonal prismatic sheet of 12 formula units between the two faces of a film of the insulator. The film was melted and quenched alone by the learned potential PET-MAD, with every mass set to 25 u, and four hydrogens on each face, which extra anions balance (two H₂O in an oxide). Restraints kept it within 21 Å, the anions apart, and each hydrogen on an anion near its face. That potential, with D3's dispersion, laid the sheet on the film and set the stack's height. Then r²SCAN+rVV10 relaxed its atoms for up to about eight steps at Γ, and r²SCAN at one other k-point lined up the sheet and the film's middle by the potentials at their atoms. The insulator's edges are medians over 6 cells of the glass alone, which PET-MAD quenched and r²SCAN relaxed. They are from PBE0 with 1/ε∞ of exact exchange, in one snapshot of PET-MAD's zero-point and 300 K vibrations. The sheet is cut from the 2H crystal, as r²SCAN+rVV10 relaxes that. Its edges are the free sheet's in HSE06, each moved as spin–orbit coupling moves r²SCAN's. The code is our DFT code, but for the crystal, the spin–orbit shifts and the glass's ε∞, which are VASP's.", "check_against_measurements": {"summary": "This method failed its check, against 20 barriers for holes by photoemission on MoS₂ and WS₂ of one or more layers. A change of insulator was 1.31 eV off (root mean square), where 0.5 was allowed and predicting no change gives 1.28. The values were 1.0 eV off, and the worst, one each of TiO₂ and ZnO, 2.5 eV. Three changes of channel on silica were 0.95 eV off, against 0.57. Six conduction edges by internal photoemission were from 0.4 eV too low to 1.4 eV too high. These figures are from before hydrogen was tethered to the anions in the melt. The channel's gap, which the barrier for electrons subtracts, is unchecked, as are the density, the permittivity and the bonds.", "properties": {}}, "caveats": ["The barriers rest on the dipoles of the film's faces, which the potential and the assumed amount of hydrogen set, and the standard errors leave that out. The potential feels no long-range field, and nothing keeps a film unpolarised. So a stack's barriers are for the film's middle, between faces whose own can differ by 2 eV. An insulator that is grown on a sheet may meet it quite differently, and its screening of the sheet's gap isn't included.", "A stack has a gap if r²SCAN gives it over 0.3 eV at its one k-point. The others are averaged in, and the mean is unsound if they are the majority.", "By our own rule, a cell is partly crystallised if its cations' strongest Bragg peak is over half a perfect crystal's. Glassy ones have 0.15 to 0.4 of it, and some lie between.", "The hybrid's gaps of these glasses can miss those of real films by about 2 eV either way. Silica's is 9.9 eV against a measured 8.9 (Afanas'ev and Stesmans, 2000).", "The quick quench leaves defects in some films, such as molecules of water, or silicon with under four anions."], "this_stack": {"electron_barrier_ev": -0.067, "hole_barrier_ev": 3.713, "r2scan_gap_at_one_k_point_ev": 0.557}, "mean_of_all_stacks": {"electron_barrier_ev": 0.142, "hole_barrier_ev": 3.504, "percent_with_a_gap": 100.0}, "partly_crystallised": false, "strongest_bragg_peak_of_the_cations": 0.223, "closest_pair_across_without_hydrogen": {"atoms": "Te–O", "angstrom": 3.1}, "hydrogens_on_no_anion": 0, "oxygens_with_two_or_more_hydrogens": 1, "quench_ps": 14.7, "structure_from_learned_potential": {"lattice_angstrom": [[12.271, 0.0, 0.0], [-6.135, 10.627, 0.0], [0.0, 0.0, 25.098]], "sites_fractional": [["Mo", 0.1703, 0.6792, 0.0693], ["Te", 0.8344, 0.343, 0.9984], ["Te", 0.8379, 0.3467, 0.1402], ["Mo", 0.3375, 0.0146, 0.0693], ["Te", 0.0048, 0.6774, 0.9967], ["Te", 0.0031, 0.6811, 0.1399], ["Mo", 0.1709, 0.1791, 0.0672], ["Te", 0.8381, 0.8462, 0.9945], ["Te", 0.8393, 0.8495, 0.1354], ["Mo", 0.3386, 0.5133, 0.0681], ["Te", 0.0055, 0.1822, 0.995], ["Te", 0.0038, 0.1783, 0.1387], ["Mo", 0.5047, 0.8456, 0.0689], ["Te", 0.1717, 0.5141, 0.997], ["Te", 0.1714, 0.5124, 0.1399], ["Mo", 0.5049, 0.3462, 0.0678], ["Te", 0.1731, 0.0134, 0.9955], ["Te", 0.1688, 0.0123, 0.1399], ["Mo", 0.6712, 0.6795, 0.0668], ["Te", 0.3385, 0.3466, 0.9959], ["Te", 0.3374, 0.3452, 0.139], ["Mo", 0.8385, 0.0153, 0.0658], ["Te", 0.5041, 0.6796, 0.9963], ["Te", 0.5063, 0.679, 0.1398], ["Mo", 0.6689, 0.1782, 0.0699], ["Te", 0.3366, 0.8472, 0.9986], ["Te", 0.338, 0.8466, 0.1404], ["Mo", 0.8373, 0.5129, 0.0684], ["Te", 0.5047, 0.1786, 0.9969], ["Te", 0.5036, 0.1808, 0.1408], ["Mo", 0.0059, 0.8471, 0.0665], ["Te", 0.6718, 0.5119, 0.9958], ["Te", 0.6707, 0.5139, 0.1392], ["Mo", 0.0046, 0.3465, 0.0682], ["Te", 0.6685, 0.0132, 0.9969], ["Te", 0.6729, 0.0118, 0.1398], ["Ti", 0.9272, 0.7901, 0.4483], ["O", 0.9024, 0.6347, 0.4133], ["O", 0.8776, 0.659, 0.7163], ["Ti", 0.6254, 0.6504, 0.5012], ["Ti", 0.4685, 0.3697, 0.5583], ["O", 0.2946, 0.2406, 0.5671], ["O", 0.6083, 0.9913, 0.5731], ["O", 0.0494, 0.4266, 0.4089], ["Ti", 0.8798, 0.3476, 0.5858], ["O", 0.6953, 0.5825, 0.3434], ["O", 0.4766, 0.3439, 0.6286], ["O", 0.3146, 0.0698, 0.4899], ["O", 0.75, 0.0206, 0.7632], ["O", 0.1919, 0.4249, 0.75], ["O", 0.9698, 0.4616, 0.899], ["O", 0.8077, 0.4824, 0.8039], ["Ti", 0.2369, 0.0157, 0.3976], ["Ti", 0.9526, 0.5026, 0.4195], ["O", 0.7484, 0.2372, 0.5407], ["Ga", 0.6379, 0.4326, 0.7873], ["O", 0.4181, 0.5986, 0.8086], ["O", 0.7315, 0.7845, 0.7269], ["Ti", 0.9487, 0.1341, 0.6362], ["Ga", 0.9984, 0.8795, 0.314], ["Ti", 0.7339, 0.9333, 0.7017], ["O", 0.2066, 0.4032, 0.8623], ["O", 0.9273, 0.9312, 0.478], ["O", 0.3902, 0.6909, 0.6158], ["O", 0.0863, 0.9292, 0.6991], ["O", 0.9767, 0.5042, 0.5638], ["O", 0.4228, 0.1209, 0.3951], ["Ti", 0.9183, 0.839, 0.6993], ["O", 0.4063, 0.9745, 0.5536], ["O", 0.4951, 0.9126, 0.3408], ["O", 0.3702, 0.1756, 0.7106], ["O", 0.1963, 0.4624, 0.6297], ["O", 0.3325, 0.6181, 0.3215], ["Ti", 0.7527, 0.1778, 0.4678], ["Ga", 0.9223, 0.0784, 0.4962], ["O", 0.8183, 0.3389, 0.654], ["O", 0.4543, 0.8726, 0.8014], ["O", 0.6984, 0.2534, 0.8754], ["O", 0.6026, 0.3495, 0.4195], ["O", 0.9943, 0.2569, 0.6971], ["Ti", 0.6786, 0.1642, 0.6845], ["O", 0.3279, 0.359, 0.6852], ["O", 0.2884, 0.921, 0.7326], ["O", 0.5642, 0.1606, 0.6308], ["Ti", 0.1467, 0.9061, 0.7635], ["O", 0.2913, 0.0592, 0.6237], ["O", 0.1152, 0.9985, 0.5454], ["O", 0.0732, 0.7342, 0.7835], ["Ti", 0.4845, 0.9923, 0.3979], ["Ti", 0.7506, 0.6396, 0.5978], ["Ti", 0.823, 0.5019, 0.6885], ["O", 0.2856, 0.2707, 0.8009], ["Ga", 0.1679, 0.7498, 0.4193], ["O", 0.5339, 0.056, 0.7205], ["O", 0.6301, 0.7949, 0.8234], ["O", 0.8732, 0.8367, 0.3713], ["Ga", 0.9415, 0.8838, 0.5568], ["Ga", 0.3992, 0.0518, 0.675], ["O", 0.0959, 0.2044, 0.4993], ["Ti", 0.8908, 0.6872, 0.8014], ["O", 0.1842, 0.7925, 0.5695], ["Ga", 0.8412, 0.386, 0.8501], ["Ga", 0.5245, 0.7194, 0.6559], ["O", 0.6663, 0.0288, 0.8733], ["O", 0.7276, 0.6904, 0.4439], ["O", 0.178, 0.6023, 0.8263], ["Ti", 0.4464, 0.7395, 0.4663], ["Ti", 0.4786, 0.2076, 0.4635], ["O", 0.623, 0.5939, 0.6409], ["O", 0.3057, 0.8969, 0.4035], ["Ti", 0.7063, 0.3057, 0.376], ["O", 0.6321, 0.5238, 0.5391], ["O", 0.8134, 0.5394, 0.621], ["O", 0.89, 0.0146, 0.5715], ["O", 0.7615, 0.2567, 0.7455], ["Ti", 0.6918, 0.9137, 0.5584], ["O", 0.2299, 0.4048, 0.4122], ["O", 0.9522, 0.949, 0.2604], ["O", 0.3017, 0.6659, 0.4217], ["Ga", 0.122, 0.6252, 0.7592], ["Ga", 0.484, 0.7585, 0.3368], ["Ga", 0.3538, 0.8122, 0.583], ["Ga", 0.2492, 0.968, 0.5582], ["Ti", 0.6004, 0.6678, 0.775], ["O", 0.5705, 0.7551, 0.3988], ["O", 0.6253, 0.7582, 0.3059], ["O", 0.7088, 0.6202, 0.8039], ["O", 0.9883, 0.5041, 0.7205], ["Ga", 0.0435, 0.6636, 0.5373], ["O", 0.5762, 0.7739, 0.5176], ["Ti", 0.5634, 0.1171, 0.5596], ["O", 0.5026, 0.4631, 0.7667], ["O", 0.8567, 0.4508, 0.3513], ["Ti", 0.2939, 0.4212, 0.8018], ["O", 0.076, 0.6273, 0.4696], ["Ti", 0.0989, 0.3491, 0.4642], ["O", 0.6726, 0.8461, 0.6278], ["O", 0.9441, 0.7369, 0.5199], ["O", 0.3826, 0.7395, 0.8927], ["Ga", 0.0878, 0.4481, 0.8613], ["O", 0.7549, 0.764, 0.5476], ["Ti", 0.3804, 0.4222, 0.4275], ["Ti", 0.7008, 0.7312, 0.372], ["O", 0.9271, 0.6976, 0.8722], ["O", 0.4953, 0.8971, 0.4513], ["O", 0.2419, 0.0345, 0.8097], ["O", 0.1703, 0.4531, 0.5168], ["O", 0.7575, 0.7213, 0.2372], ["O", 0.4074, 0.4943, 0.5638], ["O", 0.9517, 0.8486, 0.7797], ["O", 0.1879, 0.1229, 0.4262], ["O", 0.336, 0.7, 0.5247], ["O", 0.3832, 0.8892, 0.6508], ["O", 0.5238, 0.2568, 0.5379], ["Ti", 0.1754, 0.358, 0.6816], ["O", 0.2887, 0.6993, 0.7402], ["O", 0.1076, 0.6305, 0.3644], ["O", 0.8972, 0.7929, 0.6243], ["O", 0.958, 0.348, 0.8105], ["O", 0.126, 0.1911, 0.6451], ["O", 0.749, 0.0257, 0.4923], ["Ti", 0.4072, 0.8614, 0.7211], ["Ti", 0.2098, 0.1447, 0.4988], ["O", 0.6562, 0.4313, 0.7104], ["O", 0.9019, 0.9856, 0.6813], ["O", 0.6802, 0.147, 0.3934], ["Ti", 0.2101, 0.5585, 0.3721], ["Ti", 0.3653, 0.1867, 0.7849], ["Ga", 0.5731, 0.4133, 0.3528], ["O", 0.3875, 0.3114, 0.4765], ["O", 0.768, 0.0893, 0.6609], ["O", 0.9236, 0.224, 0.4627], ["O", 0.5487, 0.84, 0.7111], ["O", 0.1608, 0.9813, 0.3347], ["O", 0.9474, 0.719, 0.2917], ["O", 0.4336, 0.4194, 0.3622], ["O", 0.4666, 0.5724, 0.4622], ["Ti", 0.2921, 0.2094, 0.6401], ["O", 0.0944, 0.8584, 0.4296], ["Ti", 0.6306, 0.9401, 0.8134], ["O", 0.5255, 0.2717, 0.8125], ["O", 0.4902, 0.6028, 0.7077], ["O", 0.9586, 0.2554, 0.5912], ["Ti", 0.2965, 0.5437, 0.5697], ["Ti", 0.3548, 0.7031, 0.8216], ["Ti", 0.5096, 0.4621, 0.6904], ["O", 0.5681, 0.125, 0.4769], ["Ti", 0.9277, 0.3342, 0.7388], ["Ga", 0.862, 0.605, 0.3414], ["O", 0.622, 0.3157, 0.3184], ["O", 0.8173, 0.3584, 0.4449], ["H", 0.8101, 0.6909, 0.2537], ["H", 0.815, 0.8125, 0.241], ["H", 0.9722, 0.034, 0.2673], ["H", 0.6469, 0.7281, 0.2732], ["H", 0.9852, 0.6725, 0.8852], ["H", 0.6263, 0.2452, 0.8549], ["H", 0.4467, 0.8239, 0.9019], ["H", 0.682, 0.1178, 0.8754]]}, "structure_after_r2scan": {"lattice_angstrom": [[12.271, 0.0, 0.0], [-6.135, 10.627, 0.0], [0.0, 0.0, 25.098]], "sites_fractional": [["Mo", 0.1839, 0.6781, 0.0688], ["Te", 0.8611, 0.355, 0.0047], ["Te", 0.8639, 0.3577, 0.1342], ["Mo", 0.3644, 0.0435, 0.0693], ["Te", 0.0328, 0.6939, 0.9949], ["Te", 0.0321, 0.6931, 0.1435], ["Mo", 0.1821, 0.1771, 0.068], ["Te", 0.8666, 0.8611, 0.0023], ["Te", 0.867, 0.8623, 0.1309], ["Mo", 0.3654, 0.5409, 0.0671], ["Te", 0.0313, 0.1935, 0.9929], ["Te", 0.0317, 0.1931, 0.143], ["Mo", 0.5479, 0.8586, 0.0686], ["Te", 0.196, 0.5261, 0.9936], ["Te", 0.1999, 0.5263, 0.1426], ["Mo", 0.5478, 0.3591, 0.0679], ["Te", 0.1987, 0.0267, 0.9933], ["Te", 0.1976, 0.0272, 0.1438], ["Mo", 0.6849, 0.6769, 0.068], ["Te", 0.3653, 0.3582, 0.002], ["Te", 0.3652, 0.3594, 0.1329], ["Mo", 0.8651, 0.0438, 0.0679], ["Te", 0.5353, 0.6927, 0.9936], ["Te", 0.5318, 0.6907, 0.1424], ["Mo", 0.6794, 0.1743, 0.0695], ["Te", 0.3662, 0.8624, 0.005], ["Te", 0.3661, 0.8605, 0.1345], ["Mo", 0.8654, 0.5406, 0.0687], ["Te", 0.5303, 0.1912, 0.9938], ["Te", 0.5308, 0.194, 0.1441], ["Mo", 0.0491, 0.8609, 0.0684], ["Te", 0.7004, 0.5256, 0.9931], ["Te", 0.6983, 0.5249, 0.1429], ["Mo", 0.0466, 0.3591, 0.0685], ["Te", 0.6972, 0.0259, 0.9937], ["Te", 0.698, 0.0244, 0.1438], ["Ti", 0.9097, 0.7804, 0.4488], ["O", 0.8883, 0.6287, 0.4138], ["O", 0.8653, 0.6491, 0.7178], ["Ti", 0.6062, 0.6373, 0.5068], ["Ti", 0.4685, 0.366, 0.5568], ["O", 0.2895, 0.2461, 0.5663], ["O", 0.601, 0.9857, 0.5726], ["O", 0.0389, 0.4241, 0.4116], ["Ti", 0.8777, 0.3363, 0.58], ["O", 0.6864, 0.5772, 0.3449], ["O", 0.4717, 0.3422, 0.6277], ["O", 0.3032, 0.0653, 0.4901], ["O", 0.7511, 0.0178, 0.7625], ["O", 0.1605, 0.4098, 0.7497], ["O", 0.979, 0.5059, 0.8972], ["O", 0.7961, 0.4823, 0.8052], ["Ti", 0.2237, 0.012, 0.4], ["Ti", 0.9404, 0.4979, 0.4207], ["O", 0.7378, 0.2256, 0.5382], ["Ga", 0.6378, 0.3913, 0.7751], ["O", 0.4132, 0.5715, 0.8074], ["O", 0.7242, 0.7814, 0.7273], ["Ti", 0.9407, 0.1291, 0.6372], ["Ga", 0.9826, 0.8806, 0.316], ["Ti", 0.7291, 0.9307, 0.7015], ["O", 0.1865, 0.3907, 0.8684], ["O", 0.9131, 0.9212, 0.48], ["O", 0.3725, 0.6881, 0.6168], ["O", 0.0799, 0.9143, 0.6961], ["O", 0.9776, 0.4911, 0.5562], ["O", 0.4106, 0.1156, 0.3949], ["Ti", 0.9108, 0.8292, 0.6992], ["O", 0.3959, 0.9678, 0.5524], ["O", 0.4817, 0.9065, 0.3403], ["O", 0.3671, 0.1779, 0.7083], ["O", 0.1946, 0.455, 0.6257], ["O", 0.3211, 0.6146, 0.3233], ["Ti", 0.7405, 0.1664, 0.4659], ["Ga", 0.9101, 0.0709, 0.4971], ["O", 0.8203, 0.337, 0.646], ["O", 0.4304, 0.8699, 0.802], ["O", 0.708, 0.2632, 0.879], ["O", 0.5946, 0.343, 0.4191], ["O", 0.9883, 0.2509, 0.6941], ["Ti", 0.6877, 0.1776, 0.6849], ["O", 0.3233, 0.36, 0.6855], ["O", 0.2913, 0.9333, 0.735], ["O", 0.5636, 0.1602, 0.629], ["Ti", 0.134, 0.8998, 0.7631], ["O", 0.2907, 0.0618, 0.6226], ["O", 0.1075, 0.9962, 0.546], ["O", 0.0746, 0.7306, 0.7821], ["Ti", 0.4703, 0.9856, 0.397], ["Ti", 0.7603, 0.6326, 0.5949], ["Ti", 0.8383, 0.4995, 0.6855], ["O", 0.3037, 0.2959, 0.7961], ["Ga", 0.1527, 0.7461, 0.4195], ["O", 0.5429, 0.0693, 0.7206], ["O", 0.5804, 0.7867, 0.8178], ["O", 0.8581, 0.8271, 0.3756], ["Ga", 0.9335, 0.8808, 0.5569], ["Ga", 0.4078, 0.0607, 0.6728], ["O", 0.0827, 0.1935, 0.4985], ["Ti", 0.8802, 0.6808, 0.8032], ["O", 0.1717, 0.7871, 0.5702], ["Ga", 0.8458, 0.4021, 0.8544], ["Ga", 0.5024, 0.7283, 0.6607], ["O", 0.6531, 0.0342, 0.8638], ["O", 0.7072, 0.6805, 0.4471], ["O", 0.2021, 0.6006, 0.8236], ["Ti", 0.4376, 0.7348, 0.4644], ["Ti", 0.47, 0.2025, 0.4618], ["O", 0.6442, 0.5808, 0.6441], ["O", 0.2921, 0.8918, 0.4049], ["Ti", 0.6986, 0.2988, 0.375], ["O", 0.633, 0.5146, 0.5395], ["O", 0.8487, 0.5561, 0.6184], ["O", 0.8765, 0.0046, 0.5715], ["O", 0.7858, 0.2614, 0.7446], ["Ti", 0.6816, 0.9033, 0.5595], ["O", 0.2148, 0.3939, 0.4089], ["O", 0.9339, 0.9595, 0.2695], ["O", 0.2872, 0.6595, 0.4233], ["Ga", 0.1304, 0.6251, 0.7616], ["Ga", 0.4749, 0.7541, 0.3359], ["Ga", 0.3395, 0.8075, 0.5834], ["Ga", 0.2407, 0.9646, 0.5586], ["Ti", 0.6018, 0.6636, 0.7756], ["O", 0.5525, 0.748, 0.4003], ["O", 0.6149, 0.7493, 0.3092], ["O", 0.719, 0.6579, 0.8138], ["O", 0.9916, 0.5009, 0.7229], ["Ga", 0.0298, 0.6554, 0.539], ["O", 0.5647, 0.7686, 0.5172], ["Ti", 0.5566, 0.1092, 0.5594], ["O", 0.5579, 0.4836, 0.756], ["O", 0.8475, 0.4478, 0.3517], ["Ti", 0.2646, 0.4166, 0.8062], ["O", 0.0631, 0.6251, 0.4698], ["Ti", 0.0895, 0.3414, 0.4628], ["O", 0.655, 0.837, 0.6293], ["O", 0.9249, 0.7239, 0.5226], ["O", 0.3901, 0.727, 0.8971], ["Ga", 0.0966, 0.472, 0.8719], ["O", 0.7382, 0.7532, 0.5505], ["Ti", 0.3667, 0.415, 0.4272], ["Ti", 0.6854, 0.7212, 0.3753], ["O", 0.9307, 0.6914, 0.8705], ["O", 0.4841, 0.8926, 0.4502], ["O", 0.2182, 0.0385, 0.8062], ["O", 0.1795, 0.444, 0.514], ["O", 0.7443, 0.7314, 0.2376], ["O", 0.4263, 0.5119, 0.5626], ["O", 0.951, 0.8458, 0.7773], ["O", 0.1893, 0.1311, 0.4266], ["O", 0.3265, 0.693, 0.5251], ["O", 0.3809, 0.8954, 0.6506], ["O", 0.5143, 0.249, 0.5374], ["Ti", 0.1693, 0.3528, 0.6792], ["O", 0.284, 0.6945, 0.7291], ["O", 0.0938, 0.6256, 0.3653], ["O", 0.893, 0.7914, 0.6234], ["O", 0.9631, 0.3612, 0.8199], ["O", 0.1224, 0.1868, 0.6453], ["O", 0.7377, 0.0169, 0.4907], ["Ti", 0.3884, 0.86, 0.7225], ["Ti", 0.2056, 0.1465, 0.5007], ["O", 0.674, 0.3914, 0.7031], ["O", 0.896, 0.9788, 0.6803], ["O", 0.6693, 0.1389, 0.3918], ["Ti", 0.1979, 0.554, 0.3728], ["Ti", 0.3525, 0.1828, 0.782], ["Ga", 0.5646, 0.4081, 0.3528], ["O", 0.3848, 0.3107, 0.4768], ["O", 0.7631, 0.0865, 0.6603], ["O", 0.9134, 0.2178, 0.4623], ["O", 0.5431, 0.8499, 0.7144], ["O", 0.1454, 0.9757, 0.3382], ["O", 0.9345, 0.7216, 0.2927], ["O", 0.4266, 0.4164, 0.3631], ["O", 0.4507, 0.5641, 0.4614], ["Ti", 0.2881, 0.2093, 0.6398], ["O", 0.0798, 0.8545, 0.4323], ["Ti", 0.6119, 0.9477, 0.8047], ["O", 0.5141, 0.2517, 0.8072], ["O", 0.4848, 0.601, 0.7032], ["O", 0.9553, 0.2436, 0.5867], ["Ti", 0.2985, 0.5434, 0.5671], ["Ti", 0.3865, 0.7088, 0.827], ["Ti", 0.5084, 0.468, 0.6857], ["O", 0.5574, 0.119, 0.4755], ["Ti", 0.9532, 0.3399, 0.7477], ["Ga", 0.854, 0.6024, 0.3407], ["O", 0.6102, 0.3071, 0.3191], ["O", 0.8054, 0.3498, 0.444], ["H", 0.8004, 0.7053, 0.254], ["H", 0.8016, 0.8221, 0.2343], ["H", 0.9956, 0.0454, 0.2621], ["H", 0.6504, 0.7344, 0.2751], ["H", 0.9695, 0.6466, 0.887], ["H", 0.6303, 0.2507, 0.8631], ["H", 0.3874, 0.7946, 0.9172], ["H", 0.6876, 0.1262, 0.8721]]}, "definitions": "The barrier for holes is the channel's valence edge less the insulator's, and that for electrons is the insulator's conduction edge less the channel's. By our own rule, the glass's valence edge passes over one filled level for every 20 anions, which in oxides usually puts it 0.2 to 0.7 eV under the highest, and with nitrogen can put it further. Its conduction edge passes over up to as many empty levels that are spread over fewer than ten atoms.", "run_times": ["r²SCAN and HSE06 on the channel in our DFT code, 2 runs (3 to 12 atoms): 17 to 235 s each on 16 vCPUs (AMD EPYC, Intel Xeon).", "melt, quench and vibrations of the glass with PET-MAD, 6 runs (114 atoms): 1,503 to 3,183 s each on 4 vCPUs (AMD EPYC, Intel Xeon).", "r²SCAN relaxation of the glass in our DFT code, 6 runs (114 atoms): 190 to 636 s each on 16 vCPUs (AMD EPYC).", "levels of the glass in our DFT code, once with HSE06 and twice with dielectric-dependent PBE0, 6 runs (114 atoms): 344 to 808 s each on 16 vCPUs (AMD EPYC).", "melt and quench of the film with PET-MAD, 16 runs (163 atoms): 2,691 to 2,985 s each on 4 vCPUs (AMD EPYC).", "relaxation of the sheet on the film with PET-MAD and D3, 16 runs (199 atoms): 531 to 1,310 s each on 4 vCPUs (AMD EPYC, Intel Xeon).", "r²SCAN+rVV10 relaxation of the stack in our DFT code, 16 runs (199 atoms): 141 to 781 s each on 16 vCPUs (AMD EPYC, Intel Xeon)."]}